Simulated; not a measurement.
{"formula": "SrNiSn4", "space_group": "Cmcm", "property": "Mössbauer parameters", "of": {"nucleus": "119Sn"}, "method": {"name": "r²SCAN", "program": "dft", "known_error": "In our tests its isomer shifts missed 27 measured ones by 0.12 mm/s on average, and its splittings were typically a quarter off, and too large for tin(II)."}, "notes": ["The parameters are for atoms at rest. Velocities are for the γ ray of 23.87 keV. The splitting has the sign of eQVzz, for the excited level's tabulated quadrupole moment Q of −132 mb (Stone, IAEA, INDC(NDS)-0833, 2021). A site's number counts its element's sites in the structure's order.", "The isomer shift is against CaSnO₃ or SnO₂, from the density at the nucleus by a straight line that is fitted to the measured shifts of 27 sites. How well it ranks similar crystals hasn't been tested.", "Spin–orbit coupling is left out, which can move the gradients at and beside Sn. In our tests it moved some heavy elements' by next to nothing, and Bi's in Bi₂Se₃ by over half.", "Where the asymmetry is near 1, the signs and Vzz's axis say little.", "The remaining notes are on the crystal's structure and ground state.", "r²SCAN puts grey tin, the reference for Sn, about 0.1 eV per atom too far below white tin, the metal (against the real difference in Mehl et al., arXiv:2010.07168). So a metal's formation energy can be about 0.1 eV too high for each Sn atom, as our fit to measured intermetallics also finds, with a wide scatter. That changes its energy above the hull only where elemental Sn is a competing phase."], "values": {"sites": {"Sn1": {"isomer_shift_mm_per_s": 2.58, "quadrupole_splitting_mm_per_s": -0.86, "Vzz_1e21_V_per_m2": 10.4, "asymmetry": 0.17, "Vzz_axis": "at 44° to its shortest bond (to Sn)"}, "Sn2": {"isomer_shift_mm_per_s": 2.5, "quadrupole_splitting_mm_per_s": -1.11, "Vzz_1e21_V_per_m2": 11.9, "asymmetry": 0.9, "Vzz_axis": "along a"}, "Sn3": {"isomer_shift_mm_per_s": 2.18, "quadrupole_splitting_mm_per_s": -0.83, "Vzz_1e21_V_per_m2": 9.95, "asymmetry": 0.12, "Vzz_axis": "at 39° to its shortest bond (to Ni)"}}, "mean_isomer_shift_mm_per_s": 2.36}, "structure": {"cell": {"a": 4.446, "b": 18.52, "c": 7.166}, "sites": [["Sr", "4c", 0, 0.3849, 0.25], ["Ni", "4c", 0, 0.7131, 0.25], ["Sn", "4a", 0, 0, 0], ["Sn", "4c", 0, 0.5747, 0.25], ["Sn", "8f", 0, 0.193, 0.0403]], "relaxed_in": "r²SCAN", "starting_structure": "a calculated one from the Alexandria database"}, "ground_state": {"method": "r²SCAN", "program": "dft", "energy_above_hull_meV_per_atom": 68, "magnetic_order": "none"}, "notes_on_the_results": {"notes": ["By Löwdin's projections, Sn1's valence shell holds 1.53 s and 2.51 p electrons, of which the p orbital along the axis of Vzz holds 0.74 electrons, and the two across it 0.88 each on average; Sn2's valence shell holds 1.54 s and 2.49 p electrons, of which the p orbital along the axis of Vzz holds 0.73 electrons, and the two across it 0.88 each on average; Sn3's valence shell holds 1.46 s and 2.70 p electrons, of which the p orbital along the axis of Vzz holds 0.82 electrons, and the two across it 0.94 each on average. These counts move charge from anions to cations, so they compare only between sites with like neighbours, and to about 0.03 electron. In our tests an imbalance of under 0.2 electron followed the gradient poorly. In a few test crystals an s electron was worth about +3.6 mm/s of shift, and a p electron −0.4."]}, "run_times": {"this_property": ["r²SCAN single point with electric field gradients, 2 runs (12 atoms): 32 s (756 k-points) and 33 s (360 k-points) on 16 vCPUs (Intel Xeon).", "r²SCAN single point (12 atoms, 360 k-points): 29 s on 16 vCPUs (Intel Xeon).", "Together these used 25 vCPU-minutes."]}}